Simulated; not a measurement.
{"series": "Ions by the loss of H from GeH2(NMe2)ₙ, in the gas", "what_changes": "the number of NMe2 ligands, n", "about": "These values are gathered from the members' own records, and the series may have further members that aren't given here. A pair of members is compared in the methods that have both. The methods disagree on it if two put it in opposite orders, each by more than any stated margin, and it's otherwise too close to tell if one is within that margin. Signs are counted likewise. A percentage is null where the mean size is within the margin. Agreement between methods doesn't show that they're right.", "quantities": [{"quantity": "the threshold at 0 K of dissociative attachment, with the electron on what is lost, in eV", "methods_and_checks": ["A threshold is the least energy that an electron has to bring for the parts at rest, with no barrier or resonance calculated, and a negative one means that the step gives out energy. Single points in PySCF, in a triple-zeta basis with diffuse functions (quadruple zeta for CCSD(T)), on ωB97X-D3(BJ) structures, with a shared spin–orbit shift and, unless the value is vertical, zero-point energy. A member may never have been made. Each ion has the lowest form that any start reached. Other isomers weren't searched for, and may lie lower. Thresholds of attachment aren't checked against measurements."], "members": [{"member": "e⁻ + GeH2 → GeH + H⁻", "ωB97M-V": 2.14, "PBE0-D3(BJ)": 2.23, "r²SCAN-D4": 2.17, "B2GP-PLYP-D3(BJ)": 2.33, "CCSD(T)": 2.2}, {"member": "e⁻ + GeH2(NMe2) → GeH(NMe2) + H⁻", "ωB97M-V": 0.87, "PBE0-D3(BJ)": 1.13, "r²SCAN-D4": 1.14, "B2GP-PLYP-D3(BJ)": 1.11, "CCSD(T)": 0.92}, {"member": "e⁻ + GeH2(NMe2)2 → GeH(NMe2)2 + H⁻", "ωB97M-V": 2.64, "PBE0-D3(BJ)": 2.67, "r²SCAN-D4": 2.52, "B2GP-PLYP-D3(BJ)": 2.84, "CCSD(T)": 2.75}], "agreement": {"margin": 0.05, "all methods": {"on_each_member's_sign": {"agree": 3, "disagree": 0}, "on_each_pair's_order": {"agree": 3, "disagree": 0}}, "PBE0-D3(BJ) against ωB97M-V": {"on_each_member's_sign": {"agree": 3, "disagree": 0}, "on_each_pair's_order": {"agree": 3, "disagree": 0}, "mean_difference": 0.127, "mean_absolute_difference_as_percent_of_the_mean_size": 6.7, "mean_absolute_difference_in_changes_between_members_as_percent_of_their_mean_size": 13.0}, "r²SCAN-D4 against ωB97M-V": {"on_each_member's_sign": {"agree": 3, "disagree": 0}, "on_each_pair's_order": {"agree": 3, "disagree": 0}, "mean_difference": 0.06, "mean_absolute_difference_as_percent_of_the_mean_size": 7.4, "mean_absolute_difference_in_changes_between_members_as_percent_of_their_mean_size": 22.0}, "B2GP-PLYP-D3(BJ) against ωB97M-V": {"on_each_member's_sign": {"agree": 3, "disagree": 0}, "on_each_pair's_order": {"agree": 3, "disagree": 0}, "mean_difference": 0.21, "mean_absolute_difference_as_percent_of_the_mean_size": 11.2, "mean_absolute_difference_in_changes_between_members_as_percent_of_their_mean_size": 2.8}, "CCSD(T) against ωB97M-V": {"on_each_member's_sign": {"agree": 3, "disagree": 0}, "on_each_pair's_order": {"agree": 3, "disagree": 0}, "mean_difference": 0.0733, "mean_absolute_difference_as_percent_of_the_mean_size": 3.9, "mean_absolute_difference_in_changes_between_members_as_percent_of_their_mean_size": 3.4}}}, {"quantity": "the threshold at 0 K of dissociative ionisation, in eV", "methods_and_checks": ["A threshold is the least energy that an electron has to bring for the parts at rest, with no barrier or resonance calculated, and a negative one means that the step gives out energy. Single points in PySCF, in a triple-zeta basis with diffuse functions (quadruple zeta for CCSD(T)), on ωB97X-D3(BJ) structures, with a shared spin–orbit shift and, unless the value is vertical, zero-point energy. A member may never have been made. Each ion has the lowest form that any start reached. Other isomers weren't searched for, and may lie lower. The check that follows covers only the members that are marked as within it. On 16 measured thresholds of dissociative ionisation (of halomethanes, three hydrides and three carbonyls), ωB97M-V is off by a mean of 0.25 eV (2.1%), which passes the limit of 3% that was set beforehand, as do its trends."], "members": [{"member": "e⁻ + GeH2 → GeH⁺ + H + 2 e⁻", "ωB97M-V": 10.58, "PBE0-D3(BJ)": 10.65, "r²SCAN-D4": 10.84, "B2GP-PLYP-D3(BJ)": 10.57, "CCSD(T)": 10.69}, {"member": "e⁻ + GeH2(NMe2) → GeH(NMe2)⁺ + H + 2 e⁻", "ωB97M-V": 9.97, "PBE0-D3(BJ)": 9.93, "r²SCAN-D4": 10.0, "B2GP-PLYP-D3(BJ)": 9.85, "CCSD(T)": 9.98}, {"member": "e⁻ + GeH2(NMe2)2 → GeH(NMe2)2⁺ + H + 2 e⁻", "ωB97M-V": 9.25, "PBE0-D3(BJ)": 9.13, "r²SCAN-D4": 9.16, "B2GP-PLYP-D3(BJ)": 9.09, "CCSD(T)": 9.22}], "agreement": {"margin": 0.05, "all methods": {"on_each_member's_sign": {"agree": 3, "disagree": 0}, "on_each_pair's_order": {"agree": 3, "disagree": 0}}, "PBE0-D3(BJ) against ωB97M-V": {"on_each_member's_sign": {"agree": 3, "disagree": 0}, "on_each_pair's_order": {"agree": 3, "disagree": 0}, "mean_difference": -0.03, "mean_absolute_difference_as_percent_of_the_mean_size": 0.8, "mean_absolute_difference_in_changes_between_members_as_percent_of_their_mean_size": 14.3}, "r²SCAN-D4 against ωB97M-V": {"on_each_member's_sign": {"agree": 3, "disagree": 0}, "on_each_pair's_order": {"agree": 3, "disagree": 0}, "mean_difference": 0.0667, "mean_absolute_difference_as_percent_of_the_mean_size": 1.3, "mean_absolute_difference_in_changes_between_members_as_percent_of_their_mean_size": 26.3}, "B2GP-PLYP-D3(BJ) against ωB97M-V": {"on_each_member's_sign": {"agree": 3, "disagree": 0}, "on_each_pair's_order": {"agree": 3, "disagree": 0}, "mean_difference": -0.0967, "mean_absolute_difference_as_percent_of_the_mean_size": 1.0, "mean_absolute_difference_in_changes_between_members_as_percent_of_their_mean_size": 11.3}, "CCSD(T) against ωB97M-V": {"on_each_member's_sign": {"agree": 3, "disagree": 0}, "on_each_pair's_order": {"agree": 3, "disagree": 0}, "mean_difference": 0.03, "mean_absolute_difference_as_percent_of_the_mean_size": 0.5, "mean_absolute_difference_in_changes_between_members_as_percent_of_their_mean_size": 10.5}}}, {"quantity": "the threshold at 0 K of dissociative attachment, with the electron on what remains, in eV", "methods_and_checks": ["A threshold is the least energy that an electron has to bring for the parts at rest, with no barrier or resonance calculated, and a negative one means that the step gives out energy. Single points in PySCF, in a triple-zeta basis with diffuse functions (quadruple zeta for CCSD(T)), on ωB97X-D3(BJ) structures, with a shared spin–orbit shift and, unless the value is vertical, zero-point energy. A member may never have been made. Each ion has the lowest form that any start reached. Other isomers weren't searched for, and may lie lower. Thresholds of attachment aren't checked against measurements."], "members": [{"member": "e⁻ + GeH2 → GeH⁻ + H", "ωB97M-V": 1.84, "PBE0-D3(BJ)": 1.59, "r²SCAN-D4": 1.5, "B2GP-PLYP-D3(BJ)": 1.76, "CCSD(T)": 1.77}, {"member": "e⁻ + GeH2(NMe2) → GeH(NMe2)⁻ + H", "ωB97M-V": 1.41, "PBE0-D3(BJ)": 1.38, "r²SCAN-D4": 1.42, "B2GP-PLYP-D3(BJ)": 1.43, "CCSD(T)": 1.41}, {"member": "e⁻ + GeH2(NMe2)2 → GeH(NMe2)2⁻ + H", "ωB97M-V": 1.71, "PBE0-D3(BJ)": 1.71, "r²SCAN-D4": 1.68, "B2GP-PLYP-D3(BJ)": 1.77, "CCSD(T)": 1.79}], "agreement": {"margin": 0.05, "all methods": {"on_each_member's_sign": {"agree": 3, "disagree": 0}, "on_each_pair's_order": {"agree": 2, "disagree": 1}}, "PBE0-D3(BJ) against ωB97M-V": {"on_each_member's_sign": {"agree": 3, "disagree": 0}, "on_each_pair's_order": {"agree": 2, "disagree": 1}, "mean_difference": -0.0933, "mean_absolute_difference_as_percent_of_the_mean_size": 5.6, "mean_absolute_difference_in_changes_between_members_as_percent_of_their_mean_size": 58.1}, "r²SCAN-D4 against ωB97M-V": {"on_each_member's_sign": {"agree": 3, "disagree": 0}, "on_each_pair's_order": {"agree": 2, "disagree": 1}, "mean_difference": -0.12, "mean_absolute_difference_as_percent_of_the_mean_size": 7.7, "mean_absolute_difference_in_changes_between_members_as_percent_of_their_mean_size": 81.4}, "B2GP-PLYP-D3(BJ) against ωB97M-V": {"on_each_member's_sign": {"agree": 3, "disagree": 0}, "on_each_pair's_order": {"agree": 2, "disagree": 0, "too_close_to_tell": 1}, "mean_difference": 0.0, "mean_absolute_difference_as_percent_of_the_mean_size": 3.2, "mean_absolute_difference_in_changes_between_members_as_percent_of_their_mean_size": 32.6}, "CCSD(T) against ωB97M-V": {"on_each_member's_sign": {"agree": 3, "disagree": 0}, "on_each_pair's_order": {"agree": 2, "disagree": 0, "too_close_to_tell": 1}, "mean_difference": 0.00333, "mean_absolute_difference_as_percent_of_the_mean_size": 3.0, "mean_absolute_difference_in_changes_between_members_as_percent_of_their_mean_size": 34.9}}}]}